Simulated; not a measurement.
{"material": "amorphous SiO₂/largely crystalline HfO₂ with an oxide layer of 75% Sn and 25% Mo", "family": "dipole layers between amorphous silica and largely crystalline hafnia", "design": {"dopant": "Sn", "codopant": "Mo", "share": 25}, "added_cations_1e14_per_cm2": {"Mo": 1.81, "Sn": 5.44}, "method": "Learned potentials made this structure. NEP89 quenched the two films, and PET-MAD relaxed them, and then, with every mass set to 25 u, melted the middle of the stack at 5000 K, held it at 3200 K for 4.5 ps, cooled it to 1400 K in 9 ps and then to 100 K, and relaxed it. r²SCAN at 500 eV (PAW, Γ point, dipole correction) then relaxed it for up to 12 steps, towards 0.12 eV/Å. Atoms tagged 0 stayed where the potentials put them, and those tagged 2 moved as one body. The undoped stacks' and crystalline oxides' values were calculated beforehand in the DFT code, with the same PAW files. A threshold shift is the vacuum step of a blank, which is the same stack with a layer of HfO₂, less this stack's.", "check_against_measurements": "This method missed its check: for six elements, differences between mean shifts were 0.32 V off, where 0.25 was allowed and predicting no change gives 0.44. That supports a large change's direction, and not its size. The other quantities are unchecked. No measured shift was compared for Mo. No measured shift was compared for Sn.", "limits": "There is no silicon channel, gate metal or fixed charge, and the layer was put at the interface by hand. The potentials have no explicit long-range electrostatics. PET-MAD's energies favour large dipoles more than r²SCAN's do, so it probably exaggerates differences between layers. The slab's free faces can set its gap. The melt's height is fixed by an assumed volume for each oxide, which the added thickness mostly repeats.", "note": "This is one small glass. Its step scatters from glass to glass by 0.6 to 1.2 V, depending on the layer, so only the mean of many is a prediction. A state's shares are as the DFT code divides it among the atoms, and another division would give other shares.", "zero_of_the_shifts": "The blank only adds HfO₂ to HfO₂, which should shift nothing, yet its vacuum step lies 0.26 ± 0.05 V from that of the stack with no layer, for an unknown cause. So the zero of these shifts is unsure by about that much, and those from the blank were mostly more negative than the measured ones. This layer's mean shift is negative from the blank and positive from the stack with no layer, so the calculation doesn't show which way it moves a threshold.", "threshold_shift_of_all_cells_V": {"mean": -0.128, "standard_error": 0.074, "cells": 120, "mean_from_the_stack_with_no_layer": 0.146}, "r2SCAN": {"vacuum_step_hafnia_less_silica_eV": -0.719, "slab_gap_eV": 2.673, "highest_filled_state_shares": {"Si": 0.0, "O": 0.95, "Hf": 0.05, "Sn": 0.0, "Mo": 0.0}, "lowest_empty_state_shares": {"Si": 0.0, "O": 0.42, "Hf": 0.02, "Sn": 0.05, "Mo": 0.51}, "threshold_shift_V": -0.674, "largest_force_left_eV_per_angstrom": 0.304, "dopants": {"Mo": {"effective_coordination_number": 3.95, "oxygen_bond_angstrom": 1.795, "share_of_its_oxygens_on_Si": 0.0, "share_of_its_oxygens_on_Hf": 0.38}, "Sn": {"effective_coordination_number": 5.3, "oxygen_bond_angstrom": 2.047, "share_of_its_oxygens_on_Si": 0.08, "share_of_its_oxygens_on_Hf": 0.68}}, "Si_O_Si_bridges": 48, "oxygens_on_one_Si": 1, "O_O_bonds": 0}, "structure_from_the_learned_potentials": {"cell_angstrom": [10.5, 10.5, 30.0], "elements": "Si O O O O O O O O O Si Si O Si O O O O O Si O O Si Si Si O O Si O O O O O Si Si Si Si O O O Si O Si O O Si O Si O O O O O O O Si Si O O Si O Si Si O O Si O O O O O Si Hf Hf O Hf Hf O O O Hf O Hf O O O O O O O O O O O Hf Hf O O O O O O O O O O O Hf O O O Hf O Hf Hf O Hf O O Hf O Hf Hf O O Hf O O Hf O O Hf Hf O Hf O O O Hf O Hf O O Hf O O O Sn Sn O O O O Mo Sn O O O Sn O O O Mo O Sn O O Sn O O", "tags": "01001000000011111010000110011010001111010101011010101011001001100001111011121212221222222221112211222112122112121211121212221112211121211112122111111111111111111111111111", "positions_angstrom": [[1.001, 0.464, 6.394], [0.641, 9.275, 10.131], [0.733, 9.462, 5.768], [10.414, 1.648, 6.053], [2.703, 8.95, 11.702], [9.079, 9.995, 8.731], [3.467, 5.588, 7.606], [7.79, 6.24, 5.406], [2.524, 7.428, 5.781], [0.857, 7.606, 7.719], [3.625, 1.691, 6.858], [9.263, 5.832, 5.989], [7.592, 4.077, 12.309], [4.135, 9.626, 12.052], [6.272, 1.969, 12.4], [2.027, 4.21, 19.199], [7.251, 6.643, 11.744], [1.061, 4.887, 7.956], [9.621, 5.54, 11.996], [0.24, 6.236, 8.349], [2.949, 3.075, 7.345], [9.174, 3.035, 8.086], [0.988, 7.881, 6.117], [8.12, 5.32, 11.435], [2.338, 3.853, 11.397], [4.939, 6.402, 5.458], [7.831, 2.153, 6.028], [0.115, 1.514, 11.765], [0.299, 6.419, 9.93], [4.55, 7.909, 7.538], [4.878, 2.014, 10.158], [6.599, 3.22, 8.086], [0.977, 0.293, 8.0], [2.572, 4.368, 8.219], [7.735, 2.525, 11.904], [0.027, 10.46, 9.239], [0.472, 6.26, 11.525], [7.406, 9.016, 10.592], [10.41, 6.859, 5.396], [5.32, 8.447, 12.246], [3.802, 6.824, 6.573], [7.793, 2.334, 10.291], [9.294, 2.764, 6.462], [8.063, 4.83, 9.855], [5.089, 1.95, 6.19], [6.376, 7.86, 11.137], [2.656, 4.011, 9.802], [7.906, 3.385, 9.063], [3.786, 3.418, 12.074], [3.947, 0.714, 8.091], [3.962, 0.864, 12.439], [9.305, 6.053, 7.613], [10.395, 1.258, 10.186], [6.349, 5.993, 7.568], [9.772, 6.778, 16.146], [4.777, 2.155, 11.759], [7.565, 9.588, 9.062], [6.233, 4.165, 5.631], [0.553, 7.733, 12.221], [6.339, 5.727, 5.961], [6.504, 0.295, 8.836], [4.977, 0.594, 9.345], [1.122, 9.156, 11.659], [2.498, 0.951, 5.946], [7.126, 8.416, 8.043], [6.422, 2.822, 6.499], [9.533, 4.225, 5.736], [1.758, 5.307, 11.883], [5.606, 7.22, 9.853], [3.741, 9.512, 13.865], [4.597, 9.994, 10.456], [5.906, 7.376, 8.273], [1.752, 2.575, 20.423], [8.735, 2.703, 20.422], [10.429, 4.062, 20.69], [8.856, 7.019, 24.175], [5.295, 8.104, 20.471], [1.852, 8.273, 22.591], [3.526, 1.734, 20.458], [1.855, 0.298, 22.785], [3.604, 9.685, 23.074], [5.354, 8.273, 22.593], [7.077, 5.477, 19.065], [0.108, 5.869, 24.598], [3.604, 3.062, 24.546], [8.855, 5.546, 22.789], [0.105, 8.309, 24.547], [5.353, 3.022, 22.589], [7.101, 3.061, 24.545], [7.104, 8.311, 24.55], [3.606, 0.622, 24.599], [5.215, 6.641, 18.704], [3.806, 4.264, 21.003], [1.639, 8.077, 15.409], [3.605, 4.434, 23.074], [0.105, 9.684, 23.077], [5.373, 4.136, 19.028], [7.383, 6.834, 17.496], [0.105, 3.06, 24.543], [7.104, 0.622, 24.604], [1.855, 3.024, 22.589], [6.946, 9.468, 20.932], [0.58, 4.342, 17.029], [3.605, 5.871, 24.601], [3.679, 9.333, 21.029], [8.854, 8.273, 22.593], [5.357, 0.298, 22.785], [10.457, 0.08, 19.233], [1.692, 6.669, 18.072], [5.354, 5.548, 22.786], [2.79, 5.793, 15.138], [7.104, 9.684, 23.079], [2.058, 2.45, 14.693], [1.856, 7.018, 24.173], [5.257, 2.682, 20.476], [5.631, 1.554, 18.491], [7.044, 0.044, 19.175], [8.854, 0.297, 22.79], [1.809, 9.526, 19.029], [5.355, 1.769, 24.173], [7.078, 6.896, 20.54], [8.854, 1.769, 24.174], [5.354, 7.019, 24.175], [7.103, 5.872, 24.599], [1.168, 1.707, 18.558], [1.911, 9.198, 17.032], [8.77, 1.176, 18.88], [0.105, 0.621, 24.6], [1.856, 1.77, 24.172], [0.451, 6.852, 20.564], [8.772, 9.033, 19.107], [1.978, 8.252, 20.548], [7.103, 4.435, 23.074], [0.062, 9.339, 20.943], [0.106, 4.434, 23.073], [8.387, 3.742, 18.51], [7.249, 4.18, 20.872], [7.277, 9.443, 16.936], [9.023, 7.711, 20.59], [1.857, 5.548, 22.782], [3.666, 7.587, 14.842], [3.601, 8.312, 24.544], [8.854, 3.023, 22.59], [3.72, 5.307, 19.304], [3.477, 6.876, 20.5], [2.341, 0.439, 16.276], [10.405, 9.557, 17.256], [0.374, 5.353, 19.106], [8.866, 8.225, 17.112], [8.486, 4.077, 15.606], [4.925, 1.498, 15.372], [7.266, 1.835, 16.542], [5.508, 7.261, 15.29], [5.2, 2.485, 16.88], [1.124, 6.143, 16.116], [5.83, 4.004, 16.471], [6.989, 1.568, 20.642], [1.228, 2.712, 11.797], [3.232, 0.879, 14.494], [9.072, 6.18, 19.15], [0.692, 0.084, 12.402], [3.475, 2.91, 17.22], [8.647, 2.888, 16.773], [9.158, 1.887, 12.438], [5.775, 8.021, 17.116], [5.502, 9.218, 18.814], [3.804, 8.45, 16.715], [1.52, 2.444, 16.675], [10.083, 1.901, 16.308], [0.02, 1.498, 20.775]]}, "structure_after_r2SCAN": {"cell_angstrom": [10.5, 10.5, 30.0], "elements": "Si O O O O O O O O O Si Si O Si O O O O O Si O O Si Si Si O O Si O O O O O Si Si Si Si O O O Si O Si O O Si O Si O O O O O O O Si Si O O Si O Si Si O O Si O O O O O Si Hf Hf O Hf Hf O O O Hf O Hf O O O O O O O O O O O Hf Hf O O O O O O O O O O O Hf O O O Hf O Hf Hf O Hf O O Hf O Hf Hf O O Hf O O Hf O O Hf Hf O Hf O O O Hf O Hf O O Hf O O O Sn Sn O O O O Mo Sn O O O Sn O O O Mo O Sn O O Sn O O", "tags": "01001000000011111010000110011010001111010101011010101011001001100001111011121212221222222221112211222112122112121211121212221112211121211112122111111111111111111111111111", "positions_angstrom": [[1.001, 0.464, 6.394], [0.818, 9.364, 10.166], [0.733, 9.462, 5.768], [10.414, 1.648, 6.053], [2.769, 9.131, 12.052], [9.079, 9.995, 8.731], [3.467, 5.588, 7.606], [7.79, 6.24, 5.406], [2.524, 7.428, 5.781], [0.857, 7.606, 7.719], [3.625, 1.691, 6.858], [9.263, 5.832, 5.989], [7.616, 4.081, 12.325], [4.273, 9.73, 12.085], [6.217, 2.023, 12.347], [3.172, 3.966, 18.959], [7.287, 6.612, 11.732], [1.061, 4.887, 7.956], [9.658, 5.567, 11.994], [0.24, 6.236, 8.349], [2.949, 3.075, 7.345], [9.174, 3.035, 8.086], [0.988, 7.881, 6.117], [8.172, 5.303, 11.442], [2.322, 3.9, 11.384], [4.939, 6.402, 5.458], [7.831, 2.153, 6.028], [0.112, 1.544, 11.77], [0.288, 6.46, 9.925], [4.55, 7.909, 7.538], [4.891, 2.057, 10.055], [6.599, 3.22, 8.086], [0.977, 0.293, 8.0], [2.572, 4.368, 8.219], [7.732, 2.536, 11.902], [0.05, 10.464, 9.263], [0.494, 6.316, 11.523], [7.368, 8.994, 10.587], [10.41, 6.859, 5.396], [5.247, 8.223, 12.182], [3.802, 6.824, 6.573], [7.772, 2.337, 10.291], [9.294, 2.764, 6.462], [8.095, 4.817, 9.863], [5.089, 1.95, 6.19], [6.392, 7.778, 11.098], [2.62, 4.004, 9.786], [7.906, 3.385, 9.063], [3.826, 3.551, 11.96], [3.947, 0.714, 8.091], [3.928, 1.006, 12.322], [9.305, 6.053, 7.613], [10.387, 1.277, 10.187], [6.349, 5.993, 7.568], [11.079, 6.732, 15.931], [4.743, 2.26, 11.634], [7.565, 9.588, 9.062], [6.233, 4.165, 5.631], [0.606, 7.789, 12.199], [6.339, 5.727, 5.961], [6.504, 0.295, 8.836], [4.987, 0.602, 9.328], [1.196, 9.24, 11.742], [2.498, 0.951, 5.946], [7.126, 8.416, 8.043], [6.422, 2.822, 6.499], [9.533, 4.225, 5.736], [1.775, 5.359, 11.864], [5.613, 7.152, 9.831], [4.727, 9.824, 13.75], [4.666, 9.996, 10.479], [5.906, 7.376, 8.273], [3.015, 2.346, 20.194], [9.947, 2.488, 20.144], [11.616, 3.843, 20.451], [10.076, 6.741, 23.873], [6.492, 7.829, 20.167], [3.073, 7.996, 22.288], [4.772, 1.452, 20.156], [3.076, 0.021, 22.483], [4.825, 9.408, 22.772], [6.575, 7.996, 22.29], [8.301, 5.265, 18.596], [1.328, 5.592, 24.296], [4.825, 2.785, 24.244], [10.076, 5.269, 22.487], [1.326, 8.031, 24.245], [6.574, 2.745, 22.287], [8.321, 2.784, 24.243], [8.325, 8.034, 24.248], [4.827, 0.345, 24.297], [6.393, 6.378, 18.247], [4.985, 3.991, 20.675], [2.881, 8.094, 15.193], [4.826, 4.156, 22.772], [1.326, 9.406, 22.775], [6.604, 3.868, 18.761], [8.623, 6.769, 17.148], [1.326, 2.783, 24.241], [8.324, 0.344, 24.302], [3.076, 2.746, 22.287], [8.269, 9.158, 20.624], [1.753, 4.357, 16.823], [4.826, 5.594, 24.299], [4.882, 9.047, 20.721], [10.075, 7.996, 22.29], [6.577, 0.02, 22.483], [11.692, -0.114, 18.991], [3.062, 6.405, 17.939], [6.574, 5.27, 22.484], [4.064, 5.851, 14.868], [8.325, 9.407, 22.777], [3.254, 2.739, 14.683], [3.077, 6.741, 23.87], [6.473, 2.437, 20.223], [6.869, 1.412, 18.127], [8.292, -0.184, 18.887], [10.074, 0.02, 22.488], [3.023, 9.285, 18.726], [6.576, 1.492, 23.871], [8.228, 6.622, 20.151], [10.075, 1.492, 23.872], [6.575, 6.742, 23.873], [8.324, 5.595, 24.297], [2.43, 1.528, 18.334], [3.202, 9.306, 16.734], [9.998, 0.964, 18.631], [1.326, 0.344, 24.298], [3.077, 1.493, 23.87], [1.606, 6.628, 20.307], [10.027, 8.846, 18.772], [3.193, 7.96, 20.216], [8.324, 4.157, 22.772], [1.277, 9.1, 20.641], [1.326, 4.157, 22.771], [9.69, 3.569, 18.197], [8.461, 3.91, 20.558], [8.48, 9.37, 16.67], [10.145, 7.515, 20.278], [3.078, 5.271, 22.48], [4.867, 7.648, 14.451], [4.822, 8.035, 24.242], [10.075, 2.746, 22.288], [4.896, 5.045, 18.916], [4.729, 6.6, 20.167], [3.661, 0.614, 16.16], [11.661, 9.514, 16.939], [1.548, 5.148, 18.883], [10.104, 8.188, 16.784], [9.85, 4.004, 15.189], [6.127, 1.85, 15.219], [8.51, 1.792, 16.179], [6.713, 7.347, 14.89], [6.541, 2.673, 16.804], [2.45, 6.154, 15.948], [7.475, 4.114, 16.526], [8.186, 1.3, 20.346], [1.224, 2.753, 11.813], [4.418, 1.195, 14.417], [10.258, 5.992, 18.846], [0.627, 0.126, 12.427], [4.793, 3.238, 17.071], [9.891, 2.843, 16.407], [9.141, 1.897, 12.43], [6.974, 7.9, 16.798], [6.737, 8.998, 18.553], [5.053, 8.486, 16.387], [2.764, 2.549, 16.624], [11.363, 1.868, 16.127], [1.271, 1.274, 20.524]]}, "run_times": ["melt and quench of 2 cells with the learned potential PET-MAD, 64 runs (170 atoms): 3,435 to 5,877 s each on 4 vCPUs (AMD EPYC, Intel Xeon).", "r²SCAN relaxation, 128 runs (170 atoms): 149 to 1,060 s each on 16 vCPUs (AMD EPYC, Intel Xeon).", "HSE06 single point, 3 runs (170 atoms): 478 to 799 s each on 16 vCPUs (AMD EPYC, Intel Xeon)."]}